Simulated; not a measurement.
{"formula": "Ca2NAt", "space_group": "P6_3/mmc", "property": "refractive index and optical absorption", "method": {"name": "r²SCAN by independent particles, moved to HSE06's gap, without excitons, local fields, phonons or spin–orbit coupling", "program": "dft", "known_error": "In our test on PbTe, whose gap spin–orbit coupling nearly closes, this method falsely made it a solar cell of 28% efficiency."}, "notes": ["If p, d or f levels of At form a band edge, spin–orbit coupling mixes them, which can shrink the spread between polarisations.", "The onsets share the error of HSE06's gap. We have no test against measurement on compounds of Po or At, and in our tests on 56 of Tl, Pb or Bi, HSE06 without spin–orbit coupling missed the measured gap by 0.5 eV on average, and was usually too wide.", "The remaining notes are on the crystal's structure and ground state.", "Nearly all the compounds of At from which the hull is built are copies of like elements' compounds, so a missing competing phase is likelier than usual.", "Spin–orbit coupling, left out unless a result names it, is strong in At. In our r²SCAN tests it raised four astatides' formation energies by 0.2 eV per At atom, lowered KAtF₄'s by as much, and narrowed the astatides' gaps by up to 0.9 eV.", "The gap in r²SCAN is typically 20 to 30% too narrow, by our tests.", "With spin–orbit coupling a gap in r²SCAN is usually too narrow, so it needn't be nearer the real one than the gap without."], "caution": "Some of these results are doubtful; see the notes after them.", "values": {"refractive_index_at_long_wavelengths": 2.38, "electronic_permittivity": 5.68, "refractive_index_at_589_nm": 2.56, "refractive_index_at_589_nm_by_polarisation": {"across c": 2.54, "along c": 2.61}, "birefringence_at_long_wavelengths": 0.062, "birefringence_at_589_nm": 0.072, "abbe_number": null, "onset_of_direct_absorption_at_1_per_μm_eV": 2.68, "onset_above_band_gap_eV": 0.15, "onset_of_direct_absorption_at_10_per_μm_eV": 3.32, "direct_absorption_at_589_nm_per_μm": 0, "efficiency_of_an_ideal_solar_cell_0.5_μm_thick_by_direct_absorption_percent": 8.6}, "structure": {"cell": {"a": 3.852, "c": 14.843}, "sites": [["Ca", "4f", "1/3", "2/3", 0.5797], ["N", "2a", 0, 0, 0], ["At", "2c", "1/3", "2/3", 0.25]], "relaxed_in": "r²SCAN", "starting_structure": "a guess, made by putting other elements into another crystal's structure, with its cell estimated from like compounds, by learned potentials and a fit to DFT's volumes"}, "ground_state": {"method": "r²SCAN", "program": "dft", "energy_above_hull_meV_per_atom": 0, "magnetic_order": "none"}, "notes_on_the_results": {"notes": ["Spin–orbit coupling takes much of HSE06's gap, so this spectrum, which lacks it, may be far from the real one.", "Every transition is moved up by 0.20 eV, which makes the least direct gap 2.54 eV, as in HSE06. That is also its band gap.", "The transition across r²SCAN's least direct gap, at Γ, is allowed: its Kane energy 2|p|²/m is 3.65 eV, as a mean over polarisations (5.5 across c and 0.00 along c). That is summed over the 2 transitions within about 0.03 eV of the lowest.", "Some polarisation reaches 1 per μm at 2.60 eV, and at 3.25 eV all of them do, a spread of 0.65 eV. By axis, it is first reached at 2.60 eV across c and 3.25 eV along c.", "Up to 10 eV, the mean ε₂, smoothed by 0.1 eV, has peaks of 9.3 at 4.4 eV, 6.2 at 5.9 eV and 8.8 at 7.6 eV.", "The mean index rises by 0.1962 from 656 to 486 nm, for an Abbe number of 8.0, which doesn't count, since the crystal absorbs at or near those wavelengths.", "Sunlight (AM1.5G) offers 5.8 mA/cm² above the band gap of 2.54 eV, of which a film 500 nm thick on a mirror, with no reflection at its front, absorbs 4.2. With only the radiative loss of a perfect absorber with that gap, a film's efficiency would be 8.6%.", "Spin–orbit coupling, which is left out, narrows the least direct gap by 1.02 eV, and may move the onsets by as much. The absorption at 589 nm could then be much stronger. A solar cell's efficiency could be far from this one.", "The remaining notes are on the crystal's structure and ground state.", "An estimate puts this formula's other structure higher. It rests on a stored DFT result in the DFT code's r²SCAN."]}, "run_times": {"this_property": ["HSE06 single point with band energies (8 atoms, 72 k-points, bands at 1 k-point): 15 s on 16 vCPUs (Intel Xeon).", "r²SCAN single point with independent-particle optics, 2 runs (8 atoms, 128 k-points): 22 s (1 k-point for the optics, 35 empty bands) and 6.5 min (56 empty bands, k·p interpolation between the k-points) on 4 vCPUs (Intel Xeon).", "Together these used 32 vCPU-minutes."]}}